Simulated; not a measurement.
{"formula": "SrMnF5", "space_group": "C2/c", "property": "orbital make-up of the electronic states", "method": {"name": "r²SCAN+U (U = 1.7 eV on Mn), with Löwdin's projections of the states", "program": "our DFT code", "known_error": "In our tests on eleven compounds of Cr to Ni, VASP's U, which acts on other orbitals than our DFT code's, gave the d states 1 to 9 points more of the valence edge, in one made the lowest empty state another band's, and moved the d states' centre up by up to 0.4 eV and the anion's p down by up to 0.6 in the five where those were compared, while another choice of orbitals often changes a share by 10 to 60% of itself."}, "notes": ["Our DFT code projects the states on free atoms' orbitals, made orthogonal by Löwdin's method, and our own script averages over energy, so counts and shares are approximate.", "A shell's centre is the mean energy of the middle 80% of its filled states, over all its element's atoms, and its marks are the means around their 10% and 90% points. Its count includes its share of the bonds, so a formally empty shell has one too.", "What a shell has below the lowest energy that is counted, as in the 2s bands of N, O and F, is left out, so its count can be short.", "Energies are from the valence-band top, and states are counted down to −12 eV. A shell may have gaps between its marks, so its centre is a mean and needn't be a level. Weight in a distant band can pull a mark far out, and the centre too.", "The U lowers the filled states of the shell that it acts on and raises the empty ones, so these figures depend on its size.", "The shares of the highest filled and the lowest empty state are means over any states that are degenerate with them. Those within 0.3 eV can differ, since a flatter band nearby can outweigh that state.", "The rest of the states lies in shells that aren't named, such as most elements' outer s, or in no orbital, as between the atoms. Most metals' empty p shells aren't projected on, so their neighbours' counts and shares take in part of that weight.", "The empty d shell of Sr is projected on for the shares, and not for the counts.", "The d shell of Sr is wide enough to take in part of the neighbours' states, so its weight in the filled states can be too high.", "The remaining notes are on the crystal's structure and ground state.", "In our tests on five chlorides and bromides, the gap in r²SCAN with a U was up to 1.5 eV too narrow. We have tested no fluoride, whose gap may be several eV too narrow.", "r²SCAN+U can choose the wrong magnetic order, or give one to a crystal that really has none."], "caution": "The crystal's structure or ground state is in some doubt; see the notes after the results.", "structure": {"cell": {"a": 9.361, "b": 6.555, "c": 8.163, "beta": 115.99}, "sites": [["Sr", "4e", 0, 0.4528, 0.25], ["Mn", "4a", 0, 0, 0], ["F", "4e", 0, 0.075, 0.25], ["F", "8f", 0.008, 0.2889, 0.9729], ["F", "8f", 0.2166, 0.0124, 0.6103]], "relaxed_in": "r²SCAN+U (U = 1.7 eV on Mn)", "starting_structure": "a calculated one, made by putting other elements into a structure from the Materials Project or the Crystallography Open Database and relaxing it with the learned potential PET-OMat"}, "values": {"filled_shells": {"Mn 3d": {"electrons_per_atom": 4.7, "centre_eV": -3.46, "lower_mark_eV": -5.5, "upper_mark_eV": -0.7}, "F 2p": {"electrons_per_atom": 5.7, "centre_eV": -3.46, "lower_mark_eV": -5.1, "upper_mark_eV": -2.2}}, "shares_within_0.3_eV_of_the_valence_band_top_percent": {"Mn 3d": 57, "F 2p": 39, "Sr 4d": 1, "the rest": 4}, "shares_within_0.3_eV_of_the_conduction_band_bottom_percent": {"Mn 3d": 65, "F 2p": 29, "Sr 4d": 1, "the rest": 5}, "shares_of_the_highest_filled_state_percent": {"Mn 3d": 54, "F 2p": 43, "the rest": 3}, "shares_of_the_lowest_empty_state_percent": {"Mn 3d": 66, "F 2p": 27, "Sr 4d": 1, "the rest": 6}}, "ground_state": {"method": "r²SCAN+U", "program": "our DFT code", "energy_above_hull_meV_per_atom": 0, "magnetic_order": "antiferromagnetic"}, "notes_on_the_results": {"notes": ["The remaining notes are on the crystal's structure and ground state.", "The electrons with a U may settle in several states, and this is the lowest that a search found in this cell."]}, "run_times": {"this_property": ["Our DFT code, r²SCAN+U single point with density of states, 2 runs (14 atoms, 5×5×5 k-mesh, 12×12×12 k-mesh for the density of states, spin-polarised): 2.0 to 2.7 min each on 16 vCPUs (AMD EPYC).", "Of these, the runs added for the analysis of the shells (methods run: r²SCAN+U) used 43 vCPU-minutes.", "Of these, the runs added for the analysis of the band edges (methods run: r²SCAN+U) used 33 vCPU-minutes.", "A calculation may also rest on runs that weren't added for it."]}}